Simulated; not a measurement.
{"molecule": "Ir(OMe)3", "what": "How trimethoxoiridium ionises, takes up an electron and breaks into ions, in the gas", "formula": "C3H9IrO3", "ligands": {"OMe": "methoxo"}, "about": "Each species is calculated as one molecule in vacuum, in its lowest form found. Molecules are chosen to fill series, and some have never been made.", "series": ["The ions of M(OMe)3, in the gas", "The ions of IrX3, in the gas", "The ions of Ir(OMe)ₙ, in the gas", "Ions by the loss of OMe from M(OMe)3, in the gas", "Ions by the loss of X from IrX3, in the gas", "Ions by the loss of OMe from Ir(OMe)ₙ, in the gas"], "method": {"program": "PySCF 2.15.1, with density fitting. Our own code converges most of its orbitals, by direct minimisation, moves the atoms, and does some of its sums in a faster order.", "structures": "Relaxed in ωB97X-D3(BJ) and def2-TZVP (def2-SVP on C and H past 12 atoms), with core potentials beyond Kr, and with diffuse s and p functions for an anion. Differences of its forces gave the harmonic vibrations. Hirshfeld's charges and spins rest on spherical, spin-restricted Hartree–Fock atoms in their ground configurations, with fractional fillings.", "search": "A neutral's shapes, conformers and spins were searched with the learned potential OrbMol-v2, and then with DFT. Each ion was relaxed in its likely spins, first in def2-SVP, from the neutral's structure, from forms that the potential proposed and, with up to 8 atoms, from stretched and bent ones. It's the lowest form that any start reached, even if its bonds changed. Other isomers weren't searched for, and may lie lower.", "energies": "Differences of single points on those structures, with all electrons and scalar relativity (X2C), in x2c-TZVPPall with diffuse s, p and d functions (on H, x2c-TZVPall with a diffuse s). Each electronic state is the lowest found in ωB97X-D3(BJ), and the other methods start from it. Open shells are unrestricted, and so is a singlet where that was found to lower it. The main method is ωB97M-V, whose VV10 term is added after convergence, and B2GP-PLYP is a double hybrid. Each species has the spin that is lowest in ωB97M-V, unless all three other functionals put another lower. PBE0, and r²SCAN more so, tend to spread a hole or an extra electron too widely, which makes such ions too stable. An anion counts only if it holds its electron, in ωB97M-V and at its own structure, since the energy of one that doesn't depends on the basis.", "CCSD(T)": "On BHandHLYP's determinant of the same state, in x2c-QZVPPall with diffuse s to f functions (on H, x2c-TZVPPall with diffuse s and p). The empty orbitals are cut to the natural ones with fillings over about 10⁻⁴, and MP2 adds the rest. The valence is correlated, with the outer core of groups 1 to 12 and the filled d shell of groups 13 and 14. It isn't extrapolated to a complete basis.", "shared_terms": "Every method's value includes the same spin–orbit shift, from two-component X2C with Boettger's screening, in a split-valence basis, with 30% exact and 70% non-collinear Slater exchange, whose spin part is scaled where a transition metal's spin would otherwise change. In tests that scaling itself lowered a state by up to 0.14 eV (2% of an ionisation energy), and which states had it isn't recorded. The shift can also miss much of a degenerate level's lowering, which matters most in small radicals of heavy metals. Adiabatic values and thresholds are for 0 K, with the same unscaled zero-point energies. Vertical ones have none. An affinity is positive where the anion lies below the neutral.", "neutrals_whose_search_was_refined_in_PBE0-D3(BJ)_in_dft": ["OCH3"]}, "checks_against_measurements": ["On 24 measured vertical ionisation energies of transition metals' compounds (d⁰ and d¹⁰ halides and oxides, metallocenes and two carbonyls), ωB97M-V is off by a mean of 0.22 eV (2.3%), which passes the limit of 5% that was set beforehand, as do its trends. It had no case like this one, so this counts as unchecked.", "On 23 measured adiabatic ionisation energies of transition metals' compounds (small oxides, carbonyls, Cp compounds and three monofluorides), ωB97M-V is off by a mean of 0.22 eV (2.9%), which passes the limit of 5% that was set beforehand, as do its trends. It had no case like this one, so this counts as unchecked.", "On 36 measured adiabatic electron affinities of transition metals' compounds (mostly oxides and carbonyls, with only two halides), ωB97M-V is off by a mean of 0.20 eV (9.8%), which passes the limit of 12% that was set beforehand, as do its trends. It had no case like this one, so this counts as unchecked.", "On 14 measured vertical detachment energies (two thirds of them of metal halides' closed-shell anions), ωB97M-V is off by a mean of 0.13 eV (2.7%), but that is too few to judge. It gave no value for 1 more. Its mean signed error is -2.0%, and its largest is 0.22 eV. Its differences between related molecules are 17% off, and 5 of the 5 that are clearly not zero have the right sign. The other methods' mean errors are PBE0-D3(BJ) 11.1% on 14, r²SCAN-D4 15.0% on 14, B2GP-PLYP-D3(BJ) 5.4% on 14, CCSD(T) 1.2% on 14.", "On 16 measured thresholds of dissociative ionisation (of halomethanes, three hydrides and three carbonyls), ωB97M-V is off by a mean of 0.25 eV (2.1%), which passes the limit of 3% that was set beforehand, as do its trends. It had no case like this one, so this counts as unchecked.", "Vertical affinities and the other thresholds have no check of their own."], "check_of_the_search": "120 of these molecules, of up to 25 atoms, were drawn at random and calculated again from other starts, with twice the search. Of 63 main-group ones, 59 kept their ionisation energies and adiabatic affinity within 0.05 eV (about 0.5% of an ionisation energy), and in 1 a value changed by over 0.2 eV or only one search found the ion. Of 57 with a transition metal, 54 kept their ionisation energies and adiabatic affinity within 0.05 eV (about 0.5% of an ionisation energy), and in none a value changed by over 0.2 eV or only one search found the ion.", "check_in_a_second_code": "Psi4 1.11 repeated ωB97M-V's single points for 56 small molecules drawn at random, from its own first guess and with no search for the electronic state. Of 99 adiabatic ionisation energies and affinities, 88 agree within 0.02 eV (about 0.2% of an ionisation energy, or 1% of an affinity), and 9 differ by over 0.1 eV. In 8 of those Psi4's total energies are the higher, as they would be if it stopped in a higher state. The median difference is 0.3 meV. ", "doubts": ["Some of these results are doubtful; see the notes after them."], "ionisation": {"vertical_ionisation_energy": {"eV": {"ωB97M-V": 8.08, "PBE0-D3(BJ)": 7.88, "r²SCAN-D4": 7.72, "B2GP-PLYP-D3(BJ)": 7.94, "CCSD(T)": 8.09}, "agreement": "They agree on its sign, and span 0.37 eV (5% of ωB97M-V's).", "of_which_eV": {"spin–orbit": -0.25}}, "adiabatic_ionisation_energy": {"eV": {"ωB97M-V": 7.79, "PBE0-D3(BJ)": 7.62, "r²SCAN-D4": 7.43, "B2GP-PLYP-D3(BJ)": 7.66, "CCSD(T)": 7.82}, "agreement": "They agree on its sign, and span 0.39 eV (5% of ωB97M-V's).", "of_which_eV": {"zero-point": -0.01, "spin–orbit": -0.07}}, "the_ion's_relaxation_from_the_neutral's_structure_in_ωB97M-V_eV": -0.46, "the_orbital_that_is_emptied_in_ωB97M-V": {"percent_on": {"Ir 5d": 68, "Ir 6s": 23, "O 2p": 5}, "rms_radius_Å": 1.4, "without_that_electron_it_is_a": "doublet"}}, "attachment": {"vertical_electron_affinity": {"eV": {"ωB97M-V": 0.26, "PBE0-D3(BJ)": 0.2, "r²SCAN-D4": 0.23, "B2GP-PLYP-D3(BJ)": 0.09, "CCSD(T)": 0.16}, "agreement": "They agree on its sign, and span 0.17 eV (65% of ωB97M-V's).", "of_which_eV": {"spin–orbit": 0.15}}, "adiabatic_electron_affinity": {"eV": {"ωB97M-V": 1.35, "PBE0-D3(BJ)": 1.12, "r²SCAN-D4": 0.99, "B2GP-PLYP-D3(BJ)": 1.01, "CCSD(T)": 1.18}, "agreement": "They agree on its sign, and span 0.36 eV (27% of ωB97M-V's).", "of_which_eV": {"zero-point": 0.08, "spin–orbit": 0.09}}, "anion's_vertical_detachment_energy": {"eV": {"ωB97M-V": 2.21, "PBE0-D3(BJ)": 1.98, "r²SCAN-D4": 1.79, "B2GP-PLYP-D3(BJ)": 2.03, "CCSD(T)": 2.1}, "agreement": "They agree on its sign, and span 0.42 eV (19% of ωB97M-V's).", "of_which_eV": {"spin–orbit": -0.16}}, "the_ion's_relaxation_from_the_neutral's_structure_in_ωB97M-V_eV": -1.07, "the_extra_electron's_orbital_in_the_relaxed_anion_in_ωB97M-V": {"percent_on": {"Ir 5d": 75, "O 2p": 18}, "rms_radius_Å": 1.4, "without_that_electron_it_is_a": "triplet"}}, "breaking": {"a_threshold_is": "The least energy that an electron has to bring, for two parts at rest in their lowest forms. An ion can appear later than that, since no barrier or rate of breaking is calculated, and attachment happens only at the molecule's resonances, which aren't calculated either. A negative threshold means that the step gives out energy. To break a bond into neutrals or an ion pair, an electron usually has to excite the molecule first, which can take several eV more than the energy given. Only the breaks that are listed were calculated, and another, such as one within a ligand or the loss of H2 or HX, may need less.", "breaks": [{"parts": [{"species": "Ir(OMe)2", "name": "dimethoxoiridium", "spins": {"Ir(OMe)2": "doublet", "Ir(OMe)2⁺": "singlet", "Ir(OMe)2⁻": "triplet"}, "in_ωB97M-V_eV": {"adiabatic ionisation energy": 7.47, "adiabatic electron affinity": 1.77}}, {"species": "OCH3", "name": "methoxy radical", "spins": {"OCH3": "doublet", "OCH3⁺": "singlet", "OCH3⁻": "singlet"}, "in_ωB97M-V_eV": {"adiabatic ionisation energy, to OCH3⁺ (rearranged)": 7.17, "adiabatic electron affinity": 1.46}, "notes": ["OCH3⁺ has 1 stretched or broken C–H bond (1.89 Å) and 1 new O–H contact at a bonding distance (0.98 Å).", "In the search's def2-SVP, the lowest form with the neutral's bonds is a triplet 3.5 eV higher, which may not be a minimum."]}], "thresholds": [{"bond dissociation energy at 0 K": "Ir(OMe)3 → Ir(OMe)2 + OCH3", "eV": {"ωB97M-V": 2.68, "PBE0-D3(BJ)": 2.69, "r²SCAN-D4": 2.81, "B2GP-PLYP-D3(BJ)": 2.83, "CCSD(T)": 2.8}, "agreement": "They agree on its sign, and span 0.15 eV (6% of ωB97M-V's).", "of_which_eV": {"zero-point": -0.17, "spin–orbit": -0.18}}, {"dissociative ionisation": "e⁻ + Ir(OMe)3 → Ir(OMe)2⁺ + OCH3 + 2 e⁻", "eV": {"ωB97M-V": 10.14, "PBE0-D3(BJ)": 10.05, "r²SCAN-D4": 10.05, "B2GP-PLYP-D3(BJ)": 9.96, "CCSD(T)": 10.08}, "agreement": "They agree on its sign, and span 0.18 eV (2% of ωB97M-V's).", "of_which_eV": {"zero-point": -0.14, "spin–orbit": -0.15}, "dissociation_energy_of_Ir(OMe)3⁺_into_these_in_ωB97M-V_eV": 2.35}, {"dissociative ionisation": "e⁻ + Ir(OMe)3 → Ir(OMe)2 + OCH3⁺ (rearranged) + 2 e⁻", "eV": {"ωB97M-V": 9.85, "PBE0-D3(BJ)": 10.06, "r²SCAN-D4": 10.25, "B2GP-PLYP-D3(BJ)": 10.01, "CCSD(T)": 9.94}, "agreement": "They agree on its sign, and span 0.40 eV (4% of ωB97M-V's).", "of_which_eV": {"zero-point": -0.06, "spin–orbit": -0.18}, "dissociation_energy_of_Ir(OMe)3⁺_into_these_in_ωB97M-V_eV": 2.06}, {"dissociative attachment": "e⁻ + Ir(OMe)3 → Ir(OMe)2⁻ + OCH3", "eV": {"ωB97M-V": 0.91, "PBE0-D3(BJ)": 1.03, "r²SCAN-D4": 1.25, "B2GP-PLYP-D3(BJ)": 1.21, "CCSD(T)": 1.1}, "agreement": "They agree on its sign, and span 0.34 eV (37% of ωB97M-V's).", "of_which_eV": {"zero-point": -0.24, "spin–orbit": -0.06}, "dissociation_energy_of_Ir(OMe)3⁻_into_these_in_ωB97M-V_eV": 2.26}, {"dissociative attachment": "e⁻ + Ir(OMe)3 → Ir(OMe)2 + OCH3⁻", "eV": {"ωB97M-V": 1.21, "PBE0-D3(BJ)": 1.32, "r²SCAN-D4": 1.42, "B2GP-PLYP-D3(BJ)": 1.33, "CCSD(T)": 1.26}, "agreement": "They agree on its sign, and span 0.21 eV (17% of ωB97M-V's).", "of_which_eV": {"zero-point": -0.2, "spin–orbit": -0.18}, "dissociation_energy_of_Ir(OMe)3⁻_into_these_in_ωB97M-V_eV": 2.57}, {"ion pair": "e⁻ + Ir(OMe)3 → Ir(OMe)2⁻ + OCH3⁺ (rearranged) + e⁻", "eV": {"ωB97M-V": 8.08, "PBE0-D3(BJ)": 8.4, "r²SCAN-D4": 8.69, "B2GP-PLYP-D3(BJ)": 8.38, "CCSD(T)": 8.24}, "agreement": "They agree on its sign, and span 0.61 eV (8% of ωB97M-V's).", "of_which_eV": {"zero-point": -0.13, "spin–orbit": -0.06}}]}], "notes": ["In ωB97M-V the lowest dissociative ionisation here is e⁻ + Ir(OMe)3 → Ir(OMe)2 + OCH3⁺ (rearranged) + 2 e⁻, at 9.85 eV. Another is lower in r²SCAN-D4 and B2GP-PLYP-D3(BJ).", "Of the thresholds given, the lowest whose ion keeps its own bonds is e⁻ + Ir(OMe)3 → Ir(OMe)2⁺ + OCH3 + 2 e⁻, at 10.14 eV.", "In ωB97M-V the lowest dissociative attachment here is e⁻ + Ir(OMe)3 → Ir(OMe)2⁻ + OCH3, at 0.91 eV. It's the lowest in the other methods too."]}, "structures": [{"species": "Ir(OMe)3", "spin": "singlet", "spins_relaxed": ["singlet", "triplet", "quintet"], "starts_relaxed": {"by the learned potential": 46, "by DFT": 9}, "in_ωB97X-D3(BJ)": {"parts": [{"part": "Ir", "count": 1, "Hirshfeld_charge_e": 0.32}, {"part": "OMe", "count": 3, "distances_Å": {"Ir–O": 1.838}, "Hirshfeld_charge_e": -0.11}], "angles_degrees": {"O–Ir–O": [120]}, "zero_point_energy_eV": 3.451, "atoms_Å": "Ir 0.000 0.000 0.000; C 1.039 2.417 -1.046; O 1.000 0.998 -1.175; H 0.033 2.855 -1.157; H 1.457 2.718 -0.071; H 1.688 2.805 -1.848; C 0.660 0.381 2.726; O 0.721 -0.506 1.613; H 1.147 -0.122 3.578; H 1.192 1.323 2.516; H -0.384 0.610 2.997; C -2.737 0.714 0.118; O -1.791 -0.259 -0.318; H -2.552 1.691 -0.358; H -3.738 0.358 -0.176; H -2.709 0.836 1.213"}}, {"species": "Ir(OMe)3⁺", "spin": "doublet", "⟨S²⟩_in_ωB97M-V": 0.75, "spins_relaxed": ["doublet", "quartet"], "starts_relaxed": {"by the learned potential": 36, "by DFT": 4}, "in_ωB97X-D3(BJ)": {"parts": [{"part": "Ir", "count": 1, "Hirshfeld_charge_e": 0.69, "Hirshfeld_spin": 0.78}, {"part": "OMe", "count": 1, "distances_Å": {"Ir–O": 1.788}, "Hirshfeld_charge_e": 0.12, "Hirshfeld_spin": 0.13}, {"part": "OMe", "count": 2, "distances_Å": {"Ir–O": 1.803}, "Hirshfeld_charge_e": 0.09, "Hirshfeld_spin": 0.04}], "angles_degrees": {"O–Ir–O": [116, 122]}, "zero_point_energy_eV": 3.443, "atoms_Å": "Ir 0.000 0.000 0.000; C 0.826 1.822 2.143; O 1.093 1.046 0.952; H -0.230 1.710 2.431; H 1.488 1.447 2.936; H 1.057 2.870 1.909; C 0.668 -2.793 -0.131; O -0.199 -1.754 0.369; H 0.121 -3.352 -0.903; H 1.594 -2.365 -0.546; H 0.904 -3.450 0.718; C -0.523 0.799 -2.717; O -0.992 0.642 -1.362; H 0.566 0.641 -2.777; H -0.776 1.822 -3.031; H -1.053 0.068 -3.344"}}, {"species": "Ir(OMe)3⁻", "spin": "doublet", "⟨S²⟩_in_ωB97M-V": 0.76, "spins_relaxed": ["doublet", "quartet"], "starts_relaxed": {"by the learned potential": 56, "by DFT": 6}, "in_ωB97X-D3(BJ)": {"parts": [{"part": "Ir", "count": 1, "Hirshfeld_charge_e": 0.13, "Hirshfeld_spin": 0.78}, {"part": "OMe", "count": 2, "distances_Å": {"Ir–O": 1.959}, "Hirshfeld_charge_e": -0.4, "Hirshfeld_spin": 0.11}, {"part": "OMe", "count": 1, "distances_Å": {"Ir–O": 1.969}, "Hirshfeld_charge_e": -0.33, "Hirshfeld_spin": 0.0}], "angles_degrees": {"O–Ir–O": [96, 168]}, "zero_point_energy_eV": 3.371, "atoms_Å": "Ir 0.000 0.000 0.000; C -0.511 0.770 -2.816; O 0.446 0.533 -1.831; H -0.879 -0.172 -3.281; H -1.397 1.308 -2.423; H -0.073 1.383 -3.634; C -1.239 -0.886 2.543; O -0.056 -0.611 1.860; H -2.046 -0.170 2.293; H -1.624 -1.907 2.323; H -1.066 -0.837 3.640; C -2.718 -0.598 -0.551; O -1.913 0.452 -0.121; H -2.688 -1.482 0.123; H -2.462 -0.963 -1.570; H -3.773 -0.245 -0.584"}}], "notes_on_the_results": {"doubts": ["The quartet of Ir(OMe)2 lies too close to its doublet to be sure of its spin."]}, "run_times": ["search over shapes, conformers and spins, with the learned potential OrbMol-v2, 2 runs (11 to 16 atoms): 44 to 68 s each on 4 vCPUs (AMD EPYC, Intel Xeon).", "ωB97X-D3(BJ) relaxations of a neutral species, with its vibrations, and its single points in four functionals and with spin–orbit coupling, and its ions at that structure, its Hartree–Fock orbitals and its dipole in small fields, in PySCF, 2 runs (11 to 16 atoms): 2,225 to 2,642 s each on 8 vCPUs (AMD EPYC).", "CCSD(T) in a quadruple-zeta basis, in PySCF, 6 runs (16 atoms): 1,212 to 11,823 s each on 32 vCPUs (AMD EPYC, Intel Xeon).", "search over the ions' shapes, conformers and spins, with the learned potential OrbMol-v2, 3 runs (5 to 16 atoms): 34 to 125 s each on 4 vCPUs (AMD EPYC).", "ωB97X-D3(BJ) relaxations of a cation, with its vibrations, and its single points in four functionals and with spin–orbit coupling, in PySCF, 2 runs (11 to 16 atoms): 674 to 1,905 s each on 8 vCPUs (AMD EPYC, Intel Xeon).", "ωB97X-D3(BJ) relaxations of an anion, with its vibrations, and its single points in four functionals and with spin–orbit coupling, in PySCF, 2 runs (11 to 16 atoms): 2,092 to 2,151 s each on 8 vCPUs (AMD EPYC).", "CCSD(T) in a quadruple-zeta basis, in PySCF, 6 runs (11 atoms): 466 to 2,510 s each on 16 vCPUs (AMD EPYC, Intel Xeon).", "ωB97X-D3(BJ) relaxations of a neutral species, with its vibrations, and its single points in four functionals and with spin–orbit coupling, and its ions at that structure, its Hartree–Fock orbitals and its dipole in small fields, in PySCF (5 atoms): 64 s on 4 vCPUs (AMD EPYC).", "CCSD(T) in a quadruple-zeta basis, in PySCF, 3 runs (5 atoms): 11 to 30 s each on 4 vCPUs (AMD EPYC).", "ωB97X-D3(BJ) relaxations of a cation, with its vibrations, and its single points in four functionals and with spin–orbit coupling, in PySCF (5 atoms): 71 s on 4 vCPUs (AMD EPYC).", "ωB97X-D3(BJ) relaxations of an anion, with its vibrations, and its single points in four functionals and with spin–orbit coupling, in PySCF (5 atoms): 70 s on 4 vCPUs (AMD EPYC)."]}